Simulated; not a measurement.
{"formula": "Rb3PaPo4", "space_group": "Cmmm", "property": "relaxed structure and formation energy", "method": {"name": "r²SCAN+rVV10", "program": "dft", "known_error": "On compounds of Pa to Cm in our tests, with or without rVV10, it missed over 50 measured formation enthalpies by 0.07 to 0.08 eV per atom and 147 volumes by 2.2% on average."}, "notes": ["A learned potential took the relaxation's first steps, and DFT finished it. No distortion of lower symmetry was looked for, except any that an order of spins or orbitals brings, so the crystal may be unstable against one.", "The values with spin–orbit coupling rest on a further run, with no atom moved. All the others leave it out. With Pa to Cm we haven't tested the coupling's effect on the formation energy against measurement, and it can differ much between functionals and between programs.", "The hull is built from a list of measured and predicted phases of these elements, in the same method. Most of those were relaxed by a learned potential and then loosely by DFT, which in a few left the potential's cell as it was.", "In our tests the cohesive energies of Th to Cm missed by up to 1 eV per atom.", "Without spin–orbit coupling, which lowers free atoms of Tl, Pb, Bi and Po, the cohesive energy is too high.", "The density takes Po's mass number as 209.", "A label such as Rb1 counts that element's sites, in the structure's order.", "Our list of phases has no other structure of this formula, so none was compared.", "Nearly all the compounds of Po from which the hull is built are copies of like elements' compounds, so a missing competing phase is likelier than usual.", "Few compounds of Pa have been made, so a missing competing phase is likelier than usual.", "Its two gaps alone don't show whether spin–orbit coupling has inverted the bands.", "Without spin–orbit coupling, the gap in r²SCAN+rVV10 of a compound of Pb, Bi or Po can be far wider than the real one, as it is in PbTe and Bi₂Te₃.", "With spin–orbit coupling a gap in r²SCAN+rVV10 is usually too narrow, unless the bands are inverted, so it needn't be nearer the real one than the gap without."], "caution": "Some of these results are doubtful; see the notes after them.", "values": {"formation_energy_eV_per_atom": -0.942, "energy_above_hull_meV_per_atom": 33, "cohesive_energy_eV_per_atom": 3.33, "band_gap_eV": 0.65, "gap_is_direct": false, "least_direct_gap_eV": 0.79, "density_g_per_cm3": 6.17, "volume_Å3_per_atom": 44.52, "magnetic_order": "none", "formation_energy_with_spin_orbit_eV_per_atom": -0.896, "band_gap_with_spin_orbit_eV": 0.32, "least_direct_gap_with_spin_orbit_eV": 0.53, "dimensions_of_bonding": 3, "is_polar": false, "nearest_neighbours_Å": {"Pa–Po": 3.01, "Rb–Po": 3.59}, "neighbours": {"Rb1": "6 Po (4 at 3.94 and 2 at 4.10 Å) and 2 Rb at 4.77 Å", "Rb2": "6 Po at 3.59 Å [octahedron, angles 75 to 105°]", "Pa": "6 Po (2 at 3.01 and 4 at 3.18 Å) [octahedron, angles 83 to 97°]", "Po1": "2 Pa at 3.18 Å (97° apart) and 4 Rb (2 at 3.59 and 2 at 3.94 Å)", "Po2": "1 Pa at 3.01 Å and 5 Rb (4 at 3.59 and 1 at 4.10 Å)"}, "lowest_mixture_of_other_formulas": [{"formula": "Rb2PaPo3", "space_group": "C2/m", "share_of_atoms": 0.75, "formation_energy_eV_per_atom": -0.999, "structure_is_by_analogy": true}, {"formula": "RbPo", "space_group": "Pbam", "share_of_atoms": 0.25, "formation_energy_eV_per_atom": -0.9, "structure_is_by_analogy": true}], "energy_above_that_mixture_meV_per_atom": 33}, "structure": {"cell": {"a": 10.49, "b": 14.225, "c": 4.774}, "sites": [["Rb", "2a", 0, 0, 0], ["Rb", "4f", 0.25, 0.25, 0.5], ["Pa", "2b", 0.5, 0, 0], ["Po", "4h", 0.2993, 0, 0.5], ["Po", "4i", 0, 0.2885, 0]], "relaxed_in": "r²SCAN+rVV10", "before_relaxation": {"source": "a guess, made by putting other elements into another crystal's structure, with its cell estimated from like compounds, by learned potentials and a fit to DFT's volumes", "space_group": "Cmmm", "cell": {"a": 10.611, "b": 14.588, "c": 4.859}, "sites": [["Rb", "2a", 0, 0, 0], ["Rb", "4f", 0.25, 0.25, 0.5], ["Pa", "2b", 0.5, 0, 0], ["Po", "4h", 0.3042, 0, 0.5], ["Po", "4i", 0, 0.2954, 0]]}}, "notes_on_the_results": {"notes": ["With a gap as narrow as this crystal's, r²SCAN+rVV10 can put the wrong valley lowest, as it does in Ge.", "The formation energy is relative to bcc Rb, tetragonal Pa and simple cubic Po.", "The relaxed crystal is itself among the listed phases, one built by analogy with a form of Rb₃PaTe₄.", "Polonium and protactinium have no stable isotopes, so this crystal is radioactive.", "No moments survive from a start with parallel spins.", "The band gap is indirect, from the zone-boundary point k = (0, 1, 0) to the zone-boundary point k = (0.5, 0.5, 0.5). The least direct gap lies at the zone-boundary point k = (0, 1, 0). Here k is in the reciprocal axes of the conventional cell."]}, "run_times": {"relaxation_and_ground_state": ["The learned potential PET-MAD, first guess at the structure, which DFT may not use (8 atoms): 10 s on 4 vCPUs (AMD EPYC).", "r²SCAN+rVV10 single point, 3 runs (8 atoms): from 37 s (40 k-points) to 88 s (32 k-points, spin-polarised) on 4 vCPUs (Intel Xeon), summing to 3.0 min.", "r²SCAN+rVV10 relaxation, 2 runs (8 atoms): 11 s (120 k-points, 2 steps) and 2.6 min (54 k-points, 18 steps) on 16 vCPUs.", "r²SCAN+rVV10 single point with band energies (8 atoms, 72 k-points, bands at 86 k-points): 14 s on 16 vCPUs (AMD EPYC).", "r²SCAN+rVV10 single point with band energies, 2 runs (8 atoms, 72 k-points): 46 s (bands at 20 k-points) and 53 s (bands at 21 k-points) on 4 vCPUs (Intel Xeon).", "r²SCAN+rVV10+SOC single point with band energies, 2 runs (8 atoms, 40 k-points): 26 s (bands at 10 k-points) and 3.1 min (with a search for the band edges over many further k-points) on 16 vCPUs (AMD EPYC).", "Together these used 2.1 vCPU-hours."]}}